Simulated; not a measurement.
{"formula": "Na4AgAt5", "space_group": "R-3m", "property": "refractive index and optical absorption", "method": {"name": "r²SCAN+rVV10 by independent particles, moved to HSE06's gap, without excitons, local fields, phonons or spin–orbit coupling", "program": "dft", "known_error": "In our tests on 54 crystals with direct gaps over 1.2 eV, it missed the refractive index measured below the gap by 3% on average, while Abbe numbers were about a quarter too high, and absorption near the edge was often only half the measured."}, "notes": ["If p, d or f levels of At form a band edge, spin–orbit coupling mixes them, which can brighten a weak or forbidden transition, though not one that parity forbids.", "The onsets share the error of HSE06's gap. We have no test against measurement on compounds of Po or At, and in our tests on 56 of Tl, Pb or Bi, HSE06 without spin–orbit coupling missed the measured gap by 0.5 eV on average, and was usually too wide.", "The remaining notes are on the crystal's structure and ground state.", "Nearly all the compounds of At from which the hull is built are copies of like elements' compounds, so a missing competing phase is likelier than usual.", "Spin–orbit coupling, left out unless a result names it, is strong in At. In our r²SCAN tests it raised four astatides' formation energies by 0.2 eV per At atom, lowered KAtF₄'s by as much, and narrowed the astatides' gaps by up to 0.9 eV.", "The gap in r²SCAN+rVV10 is typically 20 to 30% too narrow, by our tests.", "With spin–orbit coupling a gap in r²SCAN+rVV10 is usually too narrow, so it needn't be nearer the real one than the gap without."], "caution": "Some of these results are doubtful; see the notes after them.", "values": {"refractive_index_at_long_wavelengths": 2.11, "electronic_permittivity": 4.43, "refractive_index_at_589_nm": 2.21, "refractive_index_at_589_nm_by_polarisation": {"across c": 2.22, "along c": 2.2}, "birefringence_at_long_wavelengths": 0.015, "birefringence_at_589_nm": 0.021, "abbe_number": null, "onset_of_direct_absorption_at_1_per_μm_eV": 3.1, "onset_above_band_gap_eV": 0.52, "onset_of_direct_absorption_at_10_per_μm_eV": 4.22, "direct_absorption_at_589_nm_per_μm": 0, "efficiency_of_an_ideal_solar_cell_0.5_μm_thick_by_direct_absorption_percent": 3.5}, "structure": {"cell": {"a": 4.601, "c": 56.437}, "sites": [["Na", "6c", 0, 0, 0.2007], ["Na", "6c", 0, 0, 0.3979], ["Ag", "3a", 0, 0, 0], ["At", "3b", 0, 0, 0.5], ["At", "6c", 0, 0, 0.0985], ["At", "6c", 0, 0, 0.3033]], "relaxed_in": "r²SCAN+rVV10", "starting_structure": "a guess, made by putting other elements into another crystal's structure, with its cell estimated from like compounds, by learned potentials and a fit to DFT's volumes"}, "ground_state": {"method": "r²SCAN+rVV10", "program": "dft", "energy_above_hull_meV_per_atom": 17, "magnetic_order": "none"}, "notes_on_the_results": {"notes": ["Every transition is moved up by 0.37 eV, which makes the least direct gap 2.58 eV, as in HSE06. That is also its band gap.", "The transition across r²SCAN+rVV10's least direct gap, at Γ, is forbidden or nearly so: its Kane energy 2|p|²/m is under 0.01 eV. The first transition at that point whose mean Kane energy is 1 eV or more lies 0.51 eV higher.", "Direct absorption that is under 1 per μm, but can still matter in a thick piece, begins at the least direct gap of 2.58 eV.", "The polarisations' onsets lie close together: their spread, from where one reaches 1 per μm to where all do, is 0.01 eV.", "Up to 10 eV, the mean ε₂, smoothed by 0.1 eV, has peaks of 7.0 at 5.1 eV, 7.1 at 6.3 eV and 6.7 at 7.7 eV.", "The mean index rises by 0.0910 from 656 to 486 nm, for an Abbe number of 13.3, which doesn't count, since the crystal absorbs at or near those wavelengths.", "Sunlight (AM1.5G) offers 5.3 mA/cm² above the band gap of 2.58 eV, of which a film 500 nm thick on a mirror, with no reflection at its front, absorbs 1.7. With only the radiative loss of a perfect absorber with that gap, a film's efficiency would be 3.5%.", "Spin–orbit coupling, which is left out, narrows the least direct gap by 0.89 eV, and may move the onsets by as much. The absorption at 589 nm could then be much stronger. A solar cell's efficiency could be far from this one."]}, "run_times": {"this_property": ["HSE06 single point with band energies (10 atoms, 25 k-points, bands at 3 k-points): 59 s on 16 vCPUs (Intel Xeon).", "r²SCAN+rVV10 single point with independent-particle optics, 2 runs (10 atoms, 64 k-points): 60 s (1 k-point for the optics, 21 empty bands) and 8.7 min (60 empty bands, k·p interpolation between the k-points) on 4 vCPUs (Intel Xeon).", "Together these used 55 vCPU-minutes."]}}